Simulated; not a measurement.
{"formula": "CoPt7", "space_group": "Fm-3m", "property": "magnetic ground state among collinear orders", "method": {"name": "r²SCAN", "program": "dft", "known_error": "On metals of V to Ni other than oxides and halides in our tests, it told rightly whether a magnet has a net moment or is an antiferromagnet in 82 of 96, made strong magnets' net moments 14% too large on average, and gave moments to 13 of 22 that have no magnetic order. Its competing phases and elements may have used one too. Put on one zero, their energies agreed within 0.13 meV per atom in nine of ten, but about one magnetic run in fifty ended in another state."}, "notes": ["The moments are spins alone, and a site's is that within a sphere whose radius is about 0.4 of its atom's shortest bond.", "A label such as Pt1 counts that element's sites, in the structure's order.", "The values with spin–orbit coupling rest on a further run, with no atom moved and the spins started along c. All the others leave it out.", "Moments that are too large can reverse the polarisation's sign, as they do in iron.", "r²SCAN puts the magnetic metals Cr, Fe and Co too low in energy beside many of their compounds, so one that has been made can seem unstable, most of all where that element is among its competing phases.", "In our tests r²SCAN made most magnetic metals' net moments too large, a few by over half. A weak moment can be several times too large, and even a large one may not be real."], "caution": "Some of these results are doubtful; see the notes after them.", "structure": {"cell": {"a": 7.821}, "sites": [["Co", "4a", 0, 0, 0], ["Pt", "4b", 0.5, 0.5, 0.5], ["Pt", "24d", 0, 0.25, 0.25]], "relaxed_in": "r²SCAN", "starting_structure": "a calculated one from the Alexandria database"}, "values": {"magnetic_order": "ferromagnetic", "kind_of_order_is_decided_in_this_method": true, "net_moment_μB_per_formula_unit": 4.71, "magnetisation_T": 0.46, "site_moments_μB": {"Co": 2.37, "Pt1": 0.34, "Pt2": 0.36}, "spin_polarisation_at_fermi_level_percent": -16, "with_spin_orbit": {"sizes_of_spin_moments_μB": {"Co": 2.35, "Pt": 0.18}, "net_spin_moment_μB_per_formula_unit": 3.51}, "without_it_on_the_same_k_points": {"sizes_of_spin_moments_μB": {"Co": 2.36, "Pt": 0.25}, "net_spin_moment_μB_per_formula_unit": 3.95}, "list_of_orders": [{"order": "parallel spins", "energy_meV_per_magnetic_atom": 0}, {"order": "spins opposed in 2/3 of the Co–Co pairs at 5.53 Å", "energy_meV_per_magnetic_atom": 44}, {"order": "spins opposed in 1/4 of the Co–Co pairs at 5.53 Å", "energy_meV_per_magnetic_atom": 50}, {"order": "spins opposed in half of the Co–Co pairs at 5.53 Å", "energy_meV_per_magnetic_atom": 54}]}, "ground_state": {"method": "r²SCAN", "program": "dft", "energy_above_hull_meV_per_atom": 3}, "notes_on_the_results": {"notes": ["By their coarse meshes of k-points, the list's energies can be several meV off.", "The polarisation is averaged over about 0.1 eV, and is negative since it favours the minority spin.", "This is the lowest state found from five collinear starts. The list's distances and energies, per Co, are from rougher runs with fewer k-points, on the structure relaxed from parallel spins. With the two compared states relaxed and with the full k-points, the best other state lies 45 meV per Co higher. The list leaves out the state without moments, which lies at +1315."]}}